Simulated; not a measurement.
{"formula": "Ba5Hf4S13", "space_group": "I4/mmm", "property": "surface energy and band edges", "of": {"face": "(0 0 1)", "termination": "S, with Ba at 0.45 Å beneath it as cut"}, "method": {"name": "r²SCAN+rVV10 on a slab, with HSE06 for the band edges that are marked so", "program": "dft", "known_error": "In our tests on ten faces, ionisation energies were on average 0.4 eV off in HSE06 and 0.8 in r²SCAN, and up to 1.1 and 1.7 too low (MgO), and seven faces' affinities 0.3 and 0.4 eV off on average, and up to 0.9 and 1.2; the surface energy is untested."}, "notes": ["The band edges are the crystal's own, and leave out the face's states in the gap.", "The cut breaks 8.1 Ba–S (3.10 Å) bonds per nm², for the two new faces together.", "The slab is bare and stoichiometric. A learned potential (PET-OMat) chose its cut and starting positions, from which r²SCAN+rVV10 relaxed it, with its middle held. A reconstruction may have been missed.", "The values leave out spin–orbit coupling."], "caution": "The crystal's structure or ground state is in some doubt; see the notes after the results.", "structure": {"cell": {"a": 4.965, "c": 45.407}, "sites": [["Ba", "2a", 0, 0, 0], ["Ba", "4e", 0, 0, 0.1072], ["Ba", "4e", 0, 0, 0.211], ["Hf", "4e", 0, 0, 0.3339], ["Hf", "4e", 0, 0, 0.4449], ["S", "2b", 0, 0, 0.5], ["S", "4e", 0, 0, 0.2792], ["S", "4e", 0, 0, 0.3903], ["S", "8g", 0, 0.5, 0.0546], ["S", "8g", 0, 0.5, 0.1632]], "relaxed_in": "r²SCAN+rVV10", "starting_structure": "a calculated one from the Materials Project", "slab": {"atoms": 44, "thickness_A": 45.4, "surface_cell": {"a": 4.97, "b": 4.97, "gamma": 90.0}}}, "values": {"surface_energy_J_per_m2": 0.45, "ionisation_energy_eV": 4.29, "electron_affinity_eV": 3.38, "ionisation_energy_hse06_eV": 4.6, "electron_affinity_hse06_eV": 3.2, "gap_at_face_eV": 0.77, "empty_surface_states_below_conduction_bottom_eV": 0.15, "tensile_surface_stress_averaged_over_directions_N_per_m": 0.5, "outer_atoms_move_out_from_slab_middle_A": {"S": 0.01}}, "ground_state": {"method": "r²SCAN+rVV10", "program": "dft", "energy_above_hull_meV_per_atom": 14, "magnetic_order": "none"}, "notes_on_the_results": {"notes": ["The remaining notes are on the crystal's structure and ground state.", "At its size, the gap in r²SCAN+rVV10 is typically 20 to 40% too narrow, by our tests, and can be under half the real one."]}, "run_times": {"this_property": ["The learned potential PET-OMat, first guess at the structure, which DFT may not use (22 atoms): 10 s on 4 vCPUs (Intel Xeon).", "The learned potential PET-OMat, screening and relaxations of candidate slabs, 5 runs: from 69 s (at most 128 atoms, 1 face) to 6.0 min (at most 200 atoms, 1 face) on 16 vCPUs, summing to 15 min.", "r²SCAN+rVV10 relaxation in a fixed cell (22 atoms, 25 k-points, cell with vacuum, 5 steps): 22 s on 4 vCPUs (AMD EPYC 9R45).", "r²SCAN+rVV10 single point (22 atoms, 36 k-points, cell with vacuum): 29 s on 4 vCPUs (Intel Xeon 6975P-C).", "r²SCAN+rVV10 single point (22 atoms, 72 k-points): 12 s on 16 vCPUs (AMD EPYC).", "r²SCAN+rVV10 relaxation in a fixed cell, 6 runs (cell with vacuum): from 24 s (44 atoms, 25 k-points, 2 steps) to 8.9 min (176 atoms, 8 k-points, 7 steps) on 16 vCPUs (AMD EPYC), summing to 22 min.", "r²SCAN+rVV10 single point, 15 runs: from 18 s (22 atoms, 84 k-points) to 14 min (110 atoms, 33 k-points, cell with vacuum) on 16 vCPUs (AMD EPYC), summing to 64 min.", "r²SCAN+rVV10 single point (22 atoms, 16 k-points, cell with vacuum): 17 s on 4 vCPUs (AMD EPYC).", "r²SCAN+rVV10 single point with band energies, 2 runs (cell with vacuum): 54 s (44 atoms, 36 k-points, bands at 17 k-points) and 12 min (176 atoms, 6 k-points, bands at 13 k-points) on 16 vCPUs (AMD EPYC).", "r²SCAN+rVV10 single point with band energies (22 atoms, 49 k-points, bands at 1 k-point): 20 s on 4 vCPUs (AMD EPYC).", "HSE06 single point with band energies (22 atoms, 49 k-points, bands at 1 k-point): 65 s on 32 vCPUs (AMD EPYC).", "HSE06 single point (22 atoms, 16 k-points, cell with vacuum): 47 s on 16 vCPUs (AMD EPYC).", "HSE06 single point, out of memory, 2 runs (110 atoms, cell with vacuum): 19 s (4 k-points) and 72 s (5 k-points) on 16 vCPUs (AMD EPYC).", "Together these used 32 vCPU-hours.", "These runs were for 5 cuts of its faces together."]}}